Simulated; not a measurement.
{"formula": "Y2S3", "space_group": "Pnma", "property": "effective masses", "method": {"name": "r²SCAN without spin–orbit coupling or phonons, as the bare bands' conductivity masses, averaged over each edge's carriers at 300 K", "program": "The DFT code and BoltzTraP2 26.3.1", "known_error": "In our tests against HSE06 with spin–orbit coupling, r²SCAN's mean masses were 8% off for the electrons of 12 semiconductors and 13% off for the holes of nine, which were mostly too light."}, "notes": ["A carrier's mass is the harmonic mean over directions.", "The distance to the next band is the least at one k-point, among the states within 0.1 eV of the edge.", "The remaining notes are on the crystal's structure and ground state.", "A real form can lie above another if it is made at high pressure or temperature. DFT can also misrank two forms, as r²SCAN puts rutile above anatase, and hcp Co above bcc."], "caution": "The crystal's structure or ground state is in some doubt; see the notes after the results.", "structure": {"cell": {"a": 10.638, "b": 3.872, "c": 10.512}, "sites": [["Y", "4c", 0.0099, 0.25, 0.1869], ["Y", "4c", 0.1916, 0.25, 0.5046], ["S", "4c", 0.1188, 0.25, 0.9445], ["S", "4c", 0.273, 0.25, 0.1949], ["S", "4c", 0.4535, 0.25, 0.8729]], "relaxed_in": "r²SCAN", "starting_structure": "a calculated one from the Materials Project"}, "values": {"electron_mass_mₑ": 0.48, "electron_masses_by_direction_mₑ": {"along b": 0.39, "along c": 0.51, "along a": 0.61}, "electron_density_of_states_mass_mₑ": 0.48, "effective_density_of_conduction_states_at_300_K_per_cm3": 8.5e+18, "conduction_bottom_at": "Γ", "distance_to_the_next_conduction_band_eV": 0.82, "hole_mass_mₑ": 0.8, "hole_masses_by_direction_mₑ": {"along c": 0.48, "along a": 0.92, "along b": 1.8}, "hole_density_of_states_mass_mₑ": 0.86, "effective_density_of_valence_states_at_300_K_per_cm3": 2e+19, "valence_top_at": "Γ", "distance_to_the_next_valence_band_eV": 0.22}, "ground_state": {"method": "r²SCAN", "program": "dft", "energy_above_hull_meV_per_atom": 17, "magnetic_order": "none"}, "notes_on_the_results": {"notes": ["The remaining notes are on the crystal's structure and ground state.", "The crystal lies 17 meV per atom above another structure of this formula, one built by analogy with a form of Tm₂S₃, in space group Ia-3.", "At its size, the gap in r²SCAN is typically 20 to 40% too narrow, by our tests, and can be under half the real one."]}, "run_times": {"this_property": ["r²SCAN single point with band energies, 6 runs (20 atoms, 72 k-points): from 10 s (bands at 32 k-points) to 24 s (bands at 320 k-points) on 16 vCPUs, summing to 1.7 min.", "BoltzTraP2, band interpolation and Boltzmann transport (20 atoms, 6 bands, 438 irreducible k-points): 9 s on 4 vCPUs (AMD EPYC).", "Together these used 28 vCPU-minutes."]}}